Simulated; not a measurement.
{"formula": "Bi4GeTe7", "space_group": "P-3m1", "property": "the band gap in LAK, TASK, mTASK or HLE17, semilocal stand-ins for a hybrid", "method": {"name": "a meta-GGA made for gaps, starting from the crystal as relaxed in r²SCAN+rVV10", "program": "VASP 6.6.1", "settings": {"functional": "LAK"}, "run_in": "LAK", "in_general": "Each meta-GGA is self-consistent on the ground state's structure and magnetic order, without spin–orbit coupling. Against measured gaps, our mean signed errors for s–p semiconductors and for insulators over 4.5 eV were: TASK +0.1 and −0.5 eV, mTASK +0.4 and +0.5, LAK −0.2 and −2.4, HLE17 −0.3 and −1.7, and r²SCAN −0.6 and −2.5. All were low for oxides with empty d shells, and TASK averaged −0.7 in oxides and fluorides. VASP gives the levels, and our own scripts find the band edges. Any check in GPAW calls Libxc through a wrapper of our own for LAK and HLE17, and makes some of its PAW files afresh.", "caveats": ["The real crystal has Ge and Bi partly mixed. This is an ordered model of it."]}, "values": {"band_gap_in_LAK_in_eV": 0.84, "excess_of_the_least_direct_gap_over_the_band_gap_in_LAK_in_eV": 0.05}, "structure": {"cell": {"a": 4.359, "c": 24.436}, "sites": [["Bi", "2d", "1/3", "2/3", 0.1523], ["Bi", "2d", "1/3", "2/3", 0.4159], ["Ge", "1a", 0, 0, 0], ["Te", "1b", 0, 0, 0.5], ["Te", "2c", 0, 0, 0.2231], ["Te", "2d", "1/3", "2/3", 0.6549], ["Te", "2d", "1/3", "2/3", 0.9329]], "relaxed_in": "r²SCAN+rVV10", "starting_structure": "a calculated one from the Materials Project"}, "notes_on_the_results": {"notes": ["Band gap in LAK, by VASP, on the structure that r²SCAN+rVV10 gave: 0.84 eV, indirect, from A to a point near k = (0.08, 0, 0.23). At their nearest, the two edges' k-points lie 0.15 Å⁻¹ apart. The least direct gap is 0.89 eV, at A. Here k is in the reciprocal axes of the conventional cell.", "Band gap in r²SCAN+rVV10 itself, by our DFT code in the ground state: 0.79 eV, direct, at A."]}, "run_times": {"this_calculation": ["VASP, LAK ground state and band-edge search (12 atoms, 98 k-points): 12 min on 16 vCPUs (AMD EPYC)."]}}